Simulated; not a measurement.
{"formula": "ScMoGa", "space_group": "Imma", "property": "optical response and colour of a metal", "method": {"name": "r²SCAN", "program": "dft", "known_error": "In our tests on 21 metals, its reflectance near 633 nm missed the measured one by 4 percentage points in the median, but by 19 to 28 in copper, TiN and AuAl₂, and in an earlier test by 38 in VN."}, "notes": ["The spectrum is that of independent particles, without local fields or spin–orbit coupling. The free electrons' damping isn't calculated, but taken as 0.1 eV. The transitions between bands are smeared by 0.1 eV, and their lifetimes, which would smooth peaks and dips, are left out.", "A reflectance is a flat surface's at normal incidence, and the colour is that of its mirror reflection in daylight. They and ε are means over polarisations. The film is free-standing and has that mean ε, and the sunlight is AM1.5G. The sphere is far smaller than the wavelength, and a value for a range is a mean over photon energy.", "The lowest plasmon is taken as the first energy at which ε₁ rises through zero with an ε₂ under 2, or under 5 if that zero is sharp. The strongest peak of energy loss can lie far higher. Over 8 eV ε₁ often grazes zero, so the plasmon can be many eV wide, and another zero could have counted. Its energy hasn't been tested against measurement."], "structure": {"cell": {"a": 5.162, "b": 5.33, "c": 7.666}, "sites": [["Sc", "4e", 0, 0.25, 0.616], ["Mo", "4c", 0.25, 0.25, 0.25], ["Ga", "4a", 0, 0, 0]], "relaxed_in": "r²SCAN", "starting_structure": "a calculated one from the Alexandria database"}, "values": {"unscreened_plasma_energy_of_free_electrons_eV": 4.02, "least_unscreened_plasma_energy_over_polarisations_eV": 3.11, "polarisation_of_plasmon_and_onset": "along a", "lowest_plasmon_eV": 17.61, "interband_onset_eV": null, "reflectance_percent": {"450 nm": 53, "550 nm": 55, "633 nm": 53, "650 nm": 54}, "permittivity_at_633_nm": {"ε1": 1.9, "ε2": 21}, "interband_ε2": {"0.5 eV": 55, "0.75 eV": 35, "1 eV": 28, "1.25 eV": 32, "1.5 eV": 31, "2 eV": 22, "3 eV": 13, "5 eV": 8.5}, "colour_CIELAB": {"L*": 79, "a*": -2, "b*": 2, "C*": 3}, "sunlight_absorbed_by_an_opaque_piece_percent": 41, "daylight_through_a_10_nm_film_percent": 21, "width_of_hyperbolic_range_eV": 0.0, "absorption_of_a_small_sphere_in_water_um2_per_um3": {"400 to 700 nm": 15, "700 to 1350 nm": 4.7}, "mean_interband_ε2_from_800_to_2500_nm": 35}, "ground_state": {"method": "r²SCAN", "program": "dft", "energy_above_hull_meV_per_atom": 74, "magnetic_order": "none"}, "notes_on_the_results": {"notes": ["The free electrons' plasma energy is 4.02 eV (5.1 along a, 3.6 along b and 3.1 along c). The plasmon is given for light polarised along a, where the crystal conducts best. That polarisation's ε₁ first rises through zero at 2.02 eV, but with an ε₂ of 15 that is too damped to count as a plasmon. The lowest zero that is sharp, or has little loss, is the plasmon at 17.61 eV.", "For light polarised along a, the ε₂ of the transitions between bands is already over 1 at 0.3 eV, the lowest energy that is looked at, so no onset is given. A clear window, in which it stays under 1 just above the plasmon, is looked for only where the plasmon lies under 5 eV.", "At 633 nm, by axis, ε is −1.1 + 15i along a, 5.8 + 23i along b and 1.1 + 26i along c. Depending on the polarisation, it reflects 51% along a, 53% along b and 57% along c, a contrast of 6 points.", "The absorption of a small sphere of it in water has no strong, clear peak between 0.5 and 5 eV, but rises to 62 μm² per μm³ by 5 eV. The sphere's plasmon needs ε₁ near −3.5 and a small ε₂.", "From 2.92 eV to 3.89 eV, ε₁ is negative for one polarisation and positive for another, and that is the widest of several such stretches. But to count as hyperbolic it has to be larger in size than ε₂ in both, and no such range is 0.05 eV wide. Within that stretch it comes nearest at 3.24 eV, where ε is 3.4 + 14i along a, −3.2 + 13i along b and −1.6 + 12i along c."]}, "run_times": {"this_property": ["r²SCAN single point with independent-particle optics (6 atoms, 576 k-points, 288-point k-mesh for the optics, 92 bands, k·p interpolation between the k-points): 56 s on 4 vCPUs (AMD EPYC)."]}}